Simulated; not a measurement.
{"formula": "MnVO(PO4)", "space_group": "P-1", "property": "lattice thermal conductivity", "of": {"temperature_K": 600}, "method": {"name": "the phonons' Boltzmann equation with three-phonon, four-phonon and isotope scattering but none by spins, and wave-like tunnelling between branches, on forces from r²SCAN+U", "program": "The DFT code, phono3py 4.13 and FourPhonon 1.3, with our own scripts for the force constants", "known_error": "In our test of r²SCAN near 300 K on 44 crystals that are bonded in three dimensions, it lay typically 13% above single crystals' measured values and 50% above polycrystals', and one in ten was off by a factor of 2. None of those was a metal or a magnet, or held hydrogen."}, "notes": ["The crystal is taken as perfectly ordered, and any mixing of its elements on one kind of site, as in a solid solution, would usually lower the conductivity, and greatly if their masses differ widely.", "The conductivity is a mean over directions, for the perfect lattice as it is at 0 K, whether or not that survives to this temperature.", "The force constants were fitted to the forces in 70 randomly displaced supercells, with Born charges found by perturbation theory with PBEsol+U, on the crystal as relaxed in that, with a U of 3.9 eV on Mn and 2.4 eV on V.", "The forces are those of the antiferromagnetic state that was calculated, at 0 K. Heat that the spins carry is left out, and so is their scattering of phonons. That scattering would lower the lattice's part, above all where the spins are disordered. In our test at 300 K, MnF₂, MnO and MnTe, and NiO and Fe₂O₃ with a U, came out at 0.7 to 1.4 times their measured conductivities, but Cr₂O₃ at 3.4 times.", "The strongest bonds set the cubic forces' share, which says little of a loosely held atom.", "The carriers' medians are weighted by the heat that each mode carries, and that of the free path needn't be the product of the other two. These medians follow whichever modes still carry the heat, so more scattering can raise them.", "Branches are counted from the lowest at each wavevector.", "The phonons' mesh has 441 wavevectors, and a listed mode's share of the heat is that of all its equivalent wavevectors together. The modes nearest Γ also stand for the longer waves that the mesh misses, so their shares, and those of the lowest frequencies, depend on the mesh.", "Tunnelling between branches is in the conductivity, and is left out of the shares of the heat and of the medians.", "The heat capacity and the diffusivity too are the vibrations' alone.", "Wavevectors q are in the reciprocal axes of the conventional cell.", "The remaining notes are on the crystal's structure and ground state.", "In our tests on oxides, the gap in r²SCAN with a U missed measured ones by 0.5 eV on average, and was about as often too wide as too narrow.", "r²SCAN+U can choose the wrong magnetic order, or give one to a crystal that really has none."], "values": {"conductivity_W_per_m_K": 3.6, "conductivity_by_axis_W_per_m_K": {"a": 4.1, "b": 3.4, "c": 3.0}, "principal_conductivities_W_per_m_K": [2.9, 3.7, 4.4], "isotopically_pure_conductivity_W_per_m_K": 3.6, "conductivity_in_100_nm_grains_W_per_m_K": 3.0, "conductivity_by_axis_within_one_100_nm_grain_W_per_m_K": {"a": 3.2, "b": 2.8, "c": 2.5}, "frequency_below_which_heat_is_carried_in_100_nm_grains_cm-1": {"50%": 86, "90%": 268}, "percent_of_heat_by_the_lowest_three_branches_in_100_nm_grains": 70, "lattice_thermal_diffusivity_mm2_per_s": 1.1, "isochoric_heat_capacity_MJ_per_m3_K": 3.18, "heat_carriers": {"median_free_path_nm": 17, "median_speed_km_per_s": 3.2, "median_lifetime_ps": 4.8, "percent_of_heat_capacity_that_carries_half_the_heat": 0.7}, "frequency_below_which_heat_is_carried_cm-1": {"50%": 71, "90%": 228}, "percent_of_heat_by_frequency_cm-1": {"0 to 50": 24, "50 to 100": 46, "100 to 150": 10, "150 to 200": 7, "200 to 250": 4, "250 to 300": 2, "300 to 350": 1, "350 to 400": 1, "over 400": 4}, "percent_of_heat_by_branch": {"1": 31, "2": 25, "3": 21, "4": 2, "5": 2, "6": 2, "7 to 48": 18}, "modes_that_carry_the_most_heat": [{"branch": 1, "at": "q = (1/9, 0, 0)", "equivalent_wavevectors": 2, "frequency_cm-1": 25, "speed_km_per_s": 3.1, "lifetime_ps": 55, "percent_of_heat": 3.1}, {"branch": 2, "at": "q = (1/9, 0, 0)", "equivalent_wavevectors": 2, "frequency_cm-1": 31, "speed_km_per_s": 3.8, "lifetime_ps": 33, "percent_of_heat": 2.8}, {"branch": 3, "at": "q = (0, 1/7, 0)", "equivalent_wavevectors": 2, "frequency_cm-1": 57, "speed_km_per_s": 6.6, "lifetime_ps": 9.3, "percent_of_heat": 2.4}, {"branch": 3, "at": "q = (1/9, 0, 0)", "equivalent_wavevectors": 2, "frequency_cm-1": 57, "speed_km_per_s": 7.0, "lifetime_ps": 7.3, "percent_of_heat": 2.1}, {"branch": 1, "at": "q = (0, 0, 1/7)", "equivalent_wavevectors": 2, "frequency_cm-1": 26, "speed_km_per_s": 3.2, "lifetime_ps": 34, "percent_of_heat": 2.0}, {"branch": 1, "at": "q = (0, 1/7, −1/7)", "equivalent_wavevectors": 2, "frequency_cm-1": 27, "speed_km_per_s": 2.9, "lifetime_ps": 36, "percent_of_heat": 1.9}, {"branch": 3, "at": "q = (1/9, −1/7, 0)", "equivalent_wavevectors": 2, "frequency_cm-1": 57, "speed_km_per_s": 5.7, "lifetime_ps": 9.8, "percent_of_heat": 1.9}, {"branch": 2, "at": "q = (0, 1/7, 0)", "equivalent_wavevectors": 2, "frequency_cm-1": 33, "speed_km_per_s": 4.4, "lifetime_ps": 16, "percent_of_heat": 1.9}], "heat_capacity_weighted_anharmonic_linewidth_percent_of_frequency": 3.0, "cubic_forces_at_classical_thermal_displacements_percent_of_harmonic": 20, "four_phonon_percent_of_heat_carrying_phonons_scattering": 11, "tunnelling_percent_of_conductivity": 15}, "structure": {"cell": {"a": 5.065, "b": 6.433, "c": 6.524, "alpha": 109.55, "beta": 107.04, "gamma": 98.56}, "sites": [["Mn", "2i", 0.1196, 0.244, 0.0317], ["V", "2i", 0.3375, 0.8666, 0.7401], ["P", "2i", 0.3371, 0.3147, 0.61], ["O", "2i", 0.0919, 0.288, 0.3881], ["O", "2i", 0.2255, 0.1664, 0.7262], ["O", "2i", 0.2743, 0.9603, 0.045], ["O", "2i", 0.4093, 0.7583, 0.4464], ["O", "2i", 0.4407, 0.5699, 0.7826]], "relaxed_in": "r²SCAN+U (U = 1.7 eV on Mn and 1 eV on V)", "starting_structure": "a calculated one from the Open Quantum Materials Database"}, "ground_state": {"method": "r²SCAN+U", "program": "dft", "energy_above_hull_meV_per_atom": 49, "magnetic_order": "antiferromagnetic"}, "notes_on_the_results": {"notes": ["The direction of the lowest principal value lies 27° from c.", "The conductivity would be 12% higher without four-phonon scattering, and unchanged in the relaxation-time approximation.", "Our own correction for the longest sound waves, which phono3py's mesh samples poorly, gives 13% of the conductivity.", "The grains' walls are taken to scatter every phonon. The conductivity in grains includes 0.55 W/(m K) of tunnelling, which was calculated again with the walls' scattering added to the modes' widths. The values by axis within one grain include tunnelling.", "Tunnelling isn't calculated again for the mean values without four-phonon scattering and with one isotope of each element, but is held at 0.55 W/(m K).", "By the fitted force constants, the lowest optical mode at Γ is 118 cm⁻¹, with 72% of its kinetic energy on Mn, 13% on O and 11% on V; and the lowest mode of the waves that double the cell, at q = (0, 1/2, 1/2), is 72 cm⁻¹, with 35% of its kinetic energy on Mn, 31% on O, 23% on V and 11% on P. A mode can be low because its atoms are heavy, so these shares needn't show which atom is held most loosely.", "A separate calculation of its harmonic spectrum, by frozen waves, found no imaginary mode at its own wavevectors."]}, "run_times": {"this_property": ["Drawing of randomly displaced supercells: 4 s on 4 vCPUs (Intel Xeon).", "r²SCAN+U single point, 74 runs (spin-polarised): from 60 s (96 atoms, 6 k-points) to 13 min (160 atoms, 12 k-points) on 16 vCPUs, summing to 4.8 h.", "PBEsol+U single point, 3 runs (32 atoms, spin-polarised): from 15 s (30 k-points) to 45 s (120 k-points) on 16 vCPUs (Intel Xeon), summing to 85 s.", "PBEsol+U search for the lowest filling of the orbitals (32 atoms, 8 k-points, spin-polarised, light settings): 3.6 min on 4 vCPUs (Intel Xeon).", "PBEsol+U relaxation (32 atoms, 30 k-points, spin-polarised, 6 steps): 39 s on 16 vCPUs (Intel Xeon).", "PBEsol+U single point with band energies, 2 runs (32 atoms, 120 k-points, spin-polarised): 27 s (bands at 77 k-points) and 40 s (bands at 30 k-points) on 16 vCPUs.", "PBEsol+U DFPT permittivity and Born charges with their ground state (32 atoms, 48 k-points, further k-points of its own for the field's response, spin-polarised): 4.6 min on 16 vCPUs (Intel Xeon).", "phono3py and FourPhonon, phonon Boltzmann transport with three-phonon scattering and randomly sampled four-phonon processes, after a fit of force constants to given forces (16 atoms, 441 three-phonon q-points): 9.0 min on 16 vCPUs (Intel Xeon).", "Together these used 81 vCPU-hours."]}}